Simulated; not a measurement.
{"formula": "YC2", "space_group": "I4/mmm", "property": "plasma frequency and Fermi velocity", "method": {"name": "r²SCAN", "program": "The DFT code and BoltzTraP2 26.3.1", "known_error": "In our tests on 28 metals, its plasma frequencies missed the measured ones by 13% in the median and were mostly too high, most of all in the magnets Fe and FeSn, at 1.7 and 2.6 times the measured."}, "notes": ["BoltzTraP2 interpolated the bands from 1183 irreducible k-points. The sums over the Fermi surface are at 300 K, without spin–orbit coupling. The plasma frequency is Drude's, unscreened. All electrons are taken to have one mean free path λ, which isn't calculated. Correlations that make electrons heavier are left out.", "The remaining notes are on the crystal's structure and ground state.", "A real form can lie above another if it is made at high pressure or temperature. DFT can also misrank two forms, as r²SCAN puts rutile above anatase, and hcp Co above bcc."], "caution": "The crystal's structure or ground state is in some doubt; see the notes after the results.", "structure": {"cell": {"a": 3.676, "c": 6.186}, "sites": [["Y", "2a", 0, 0, 0], ["C", "4e", 0, 0, 0.3955]], "relaxed_in": "r²SCAN", "starting_structure": "a measured one from the Crystallography Open Database"}, "values": {"plasma_frequency_eV": 6.83, "rms_fermi_velocity_1e5_m_per_s": 10.0, "resistivity_times_mean_free_path_1e-16_ohm_m2": 10.9, "lowest_plasma_frequency_eV": 6.43, "highest_plasma_frequency_eV": 7.58, "resistivity_times_mean_free_path_along_best_axis_1e-16_ohm_m2": 8.81, "resistivity_times_mean_free_path_along_worst_axis_1e-16_ohm_m2": 12.4}, "ground_state": {"method": "r²SCAN", "program": "dft", "energy_above_hull_meV_per_atom": 53, "magnetic_order": "none"}, "notes_on_the_results": {"notes": ["The plasma frequency is 6.43 eV in the ab plane and 7.58 along c, with a root mean square of 6.83.", "The resistivity times λ is 12.4 × 10⁻¹⁶ Ω m² in the ab plane and 8.81 along c, with a harmonic mean of 10.9.", "The remaining notes are on the crystal's structure and ground state.", "Another structure of this formula, one from OQMD in space group C2/m, lies 20 meV per atom below the crystal."]}, "run_times": {"this_property": ["r²SCAN single point with band energies, 5 runs (3 atoms, 1,024 k-points): from 4 s to 11 s (both of those: bands at 320 k-points) on 4 vCPUs, summing to 34 s.", "BoltzTraP2, band interpolation and Boltzmann transport, 3 runs (3 atoms, 3 bands): from 5 s (183 irreducible k-points) to 14 s (1,183 irreducible k-points) on 4 vCPUs (AMD EPYC), summing to 25 s.", "Together these used 3.9 vCPU-minutes."]}}